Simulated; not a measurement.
{"formula": "LaPt3As", "space_group": "I4mm", "property": "relaxed structure and formation energy", "method": {"name": "r²SCAN", "program": "our DFT code", "known_error": "On compounds other than oxides and halides in our tests, it missed measured formation enthalpies by 0.06 eV per atom and volumes by 1.6% on average. Its competing phases and elements may have used any of our builds. Put on one zero, their energies agreed within 0.13 meV per atom in nine of ten, but about one magnetic run in fifty ended in another state."}, "notes": ["A learned potential took the relaxation's first steps, and DFT finished it. No distortion of lower symmetry was looked for, except any that an order of spins or orbitals brings, so the crystal may be unstable against one.", "The values with spin–orbit coupling rest on a further run, with no atom moved. All the others leave it out. In our tests on six compounds, our DFT code and VASP differed by 0.01 eV per atom on average in the coupling's effect on the formation energy.", "The hull is built from a list of measured and predicted phases of these elements, in the same method. Most of those were relaxed by a learned potential and then loosely by DFT, which in a few left the potential's cell as it was.", "In our tests the cohesive energies of 22 transition metals missed by 0.4 eV per atom on average, and a compound carries its elements' errors in proportion.", "The states at the Fermi level are averaged over about 0.1 eV.", "A label such as Pt1 counts that element's sites, in the structure's order.", "The formation energy is relative to double hcp La, fcc Pt and black As (not its usual form).", "Our list of phases has no other structure of this formula, so none was compared."], "structure": {"cell": {"a": 4.131, "c": 11.286}, "sites": [["La", "2a", 0, 0, 0], ["Pt", "2a", 0, 0, 0.4181], ["Pt", "4b", 0, 0.5, 0.2514], ["As", "2a", 0, 0, 0.6307]], "relaxed_in": "r²SCAN", "before_relaxation": {"source": "a calculated one from the Alexandria database", "space_group": "I4mm", "cell": {"a": 4.156, "c": 11.359}, "sites": [["La", "2a", 0, 0, 0], ["Pt", "2a", 0, 0, 0.4177], ["Pt", "4b", 0, 0.5, 0.2522], ["As", "2a", 0, 0, 0.6304]]}}, "values": {"formation_energy_eV_per_atom": -0.964, "energy_above_hull_meV_per_atom": 70, "cohesive_energy_eV_per_atom": 5.73, "band_gap_eV": 0.0, "states_at_fermi_level_per_eV_per_atom": 0.47, "unenhanced_sommerfeld_coefficient_mJ_per_K2_per_mol_of_atoms": 1.11, "density_g_per_cm3": 13.78, "volume_Å3_per_atom": 19.26, "magnetic_order": "none", "formation_energy_with_spin_orbit_eV_per_atom": -0.934, "band_gap_with_spin_orbit_eV": 0.0, "states_at_fermi_level_with_spin_orbit_per_eV_per_atom": 0.45, "dimensions_of_bonding": 3, "is_polar": true, "nearest_neighbours_Å": {"Pt–As": 2.4, "La–Pt": 3.06}, "neighbours": {"La": "12 Pt (4 at 3.06, 4 at 3.48 and 4 at 3.51 Å) and 4 As at 3.27 Å", "Pt1": "1 As at 2.40 Å, 4 Pt at 2.79 Å and 4 La at 3.06 Å", "Pt2": "2 As at 2.47 Å (113° apart), 6 Pt (2 at 2.79 and 4 at 2.92 Å) and 4 La (2 at 3.48 and 2 at 3.51 Å)", "As": "5 Pt (1 at 2.40 and 4 at 2.47 Å) and 4 La at 3.27 Å"}, "lowest_mixture_of_other_formulas": [{"formula": "La2Pt8As", "space_group": "Amm2", "share_of_atoms": 0.677, "formation_energy_eV_per_atom": -0.944, "structure_is_by_analogy": true}, {"formula": "LaPtAs", "space_group": "P6_3/mmc", "share_of_atoms": 0.231, "formation_energy_eV_per_atom": -1.473, "structure_is_by_analogy": true}, {"formula": "PtAs2", "space_group": "Pa-3", "share_of_atoms": 0.092, "formation_energy_eV_per_atom": -0.592, "structure_is_from": "the Materials Project"}], "energy_above_that_mixture_meV_per_atom": 70}, "notes_on_the_results": {"notes": ["Through its 4 As, La shares edges with 4 La, and corners with 4 La (La–As–La 126°). That count leaves out Pt.", "The relaxed crystal is itself among the listed phases, one from Alexandria.", "No lower state came from starting with parallel spins."]}, "run_times": {"relaxation_and_ground_state": ["The learned potential PET-MAD, first guess at the structure, which DFT may not use (5 atoms): 12 s on 4 vCPUs (AMD EPYC).", "Our DFT code, r²SCAN single point, 5 runs (5 atoms): from 8 s (400 k-points, light settings) to 19 s (400 k-points, spin-polarised, light settings) on 4 vCPUs (Intel Xeon), summing to 62 s.", "Our DFT code, r²SCAN relaxation (5 atoms, 400 k-points, 6 steps): 19 s on 4 vCPUs (Intel Xeon).", "Our DFT code, r²SCAN single point with band energies (5 atoms, 512 k-points, bands at 187 k-points): 27 s on 4 vCPUs (Intel Xeon).", "Our DFT code, r²SCAN single point with density of states (5 atoms, 243 k-points, 1,944-point k-mesh for the density of states): 17 s on 4 vCPUs (Intel Xeon).", "Our DFT code, r²SCAN+SOC single point with density of states (5 atoms, 243 k-points, 1,944-point k-mesh for the density of states): 32 s on 16 vCPUs (Intel Xeon).", "Together these used 18 vCPU-minutes."]}}